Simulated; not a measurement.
{"material": "Pb(111) on Ti-ended Ti₂SnC(0001) (211 MAX structure)", "family": "metal films on conducting carbides and nitrides", "design": {"metal": "Pb(111)", "substrate": "Ti2SnC(0001):Ti"}, "interface": "Pb(111) on Ti-ended Ti₂SnC(0001) (211 MAX structure)", "metal_structure": "fcc", "model": "A clean film on a clean face, at 0 K. It is strained to a common cell with at least six of its atoms to a layer, and never to a smaller one or a multiple of that, even where the two lattices match, so it usually meets the face at many different sites. The work of adhesion is the work to part them, or twice the metal's surface energy if that is less. The contact angle follows from it by the Young–Dupré equation.", "method": "r²SCAN+rVV10 with PAW at 450 eV, in the DFT code. The learned potential PET-MAD searched for the face's reconstruction and the film's placing, and DFT relaxed the lowest that it found, with the ceramic's lower half held and the film's outer layers rigid. There is no dipole correction. Each material's crystal and surface energy, and an insulator's band edges, were calculated once beforehand, and aren't among this design's timed runs.", "check_against_measurements": {"summary": "The work of adhesion was compared with published wetting, mostly read at second hand (Samsonov 1980, Xiao 1996, Nicholas 1998, Frage 2002, and others). Nearly all is of liquid drops, whose works were divided by 0.78, the median ratio of the liquids' measured tensions to the calculated surface energies. Only six pairs on these crystals were scored, too few for a verdict. Changes between Ag, Cu, Co and Ni on TiN were 0.89 J/m² off, against 1.68 for predicting none. The one change of substrate was 2.7 J/m² off, against a single doubtful angle for Co on ZrN, so the least change is supported only for a change of metal. On TiN and TiC, Ag, Cu, Co and Sn came out 0.5 to 1.2 J/m² too high. Pairs that reacted in the laboratory or were disputed were left out, though some are allowed here, such as Co on TiC. The angle was not scored, and the height is unchecked. Those six are all on the rock salt structure. Two that were found later, Cu on Mo₂C and Ag on Ti₂SnC, were missed by 0.1 and 0.2 J/m². The second was calculated to wet fully, so its value is just twice silver's surface energy. The other structures are unchecked, as are films of Sb, Bi and compounds.", "properties": {"work of adhesion": {"bar": "missed, with an error in a change of 1.30 J/m² where at most 0.45 was allowed, on 4 independent changes where 8 were needed", "least_change_taken_as_resolved": "1.5 J/m²"}}}, "warnings": ["This face's ending names its highest atoms, or an ionic crystal's highest cation, which needn't make up its whole outer plane."], "caution": "Some of these results are doubtful; see the notes after them.", "work_of_adhesion_J_per_m2": 0.93, "work_to_part_J_per_m2": 2.75, "work_to_part_before_sides_relax_J_per_m2": 2.92, "work_to_part_by_PET_MAD_J_per_m2": 2.37, "given_back_as_sides_relax_J_per_m2": {"film": 0.15, "ceramic": 0.01}, "contact_angle_degrees": 0, "metal_surface_energy_J_per_m2": 0.47, "ceramic_surface_energy_mean_of_both_faces_J_per_m2": 2.21, "first_layer_above_highest_ceramic_atom_angstrom": 2.43, "first_layer_to_nearest_ceramic_atom": {"Pb–Ti": {"least_angstrom": 2.83, "mean_angstrom": 2.93, "film_atoms": 7, "film_atoms_near_the_least": 7, "near_means_within_angstrom": 0.35}, "Pb–C": {"least_angstrom": 3.53, "mean_angstrom": 3.79, "film_atoms": 7, "film_atoms_near_the_least": 6, "near_means_within_angstrom": 0.35}, "Pb–Sn": {"least_angstrom": 7.1, "mean_angstrom": 7.16, "film_atoms": 7, "film_atoms_near_the_least": 7, "near_means_within_angstrom": 0.35}}, "in_the_top_angstrom_of_a_cell_of_the_bare_face": "1 Ti", "area_angstrom2": 77.6, "film_principal_strains": [0.0216, 0.0216], "angle_as_laid_between_film_shortest_in_plane_bond_and_face_shortest_repeat_degrees": 19.1, "k_mesh": [3, 3, 1], "crystals": ["Ti₂SnC is indexed in P63/mmc, with a = 3.156 Å, c = 13.692 Å, as DFT relaxed it. It started from the Materials Project's entry mp-3871, which PET-MAD relaxed first."], "structure_relaxed_by_PET_MAD": {"cell_angstrom": [[4.734, 8.2, 0.0], [-9.468, 0.0, 0.0], [0.0, 0.0, 33.81]], "elements": ["Ti", "Ti", "Ti", "Ti", "Ti", "Ti", "Ti", "Ti", "Ti", "C", "C", "C", "C", "C", "C", "C", "C", "C", "Ti", "Ti", "Ti", "Ti", "Ti", "Ti", "Ti", "Ti", "Ti", "Sn", "Sn", "Sn", "Sn", "Sn", "Sn", "Sn", "Sn", "Sn", "Ti", "Ti", "Ti", "Ti", "Ti", "Ti", "Ti", "Ti", "Ti", "C", "C", "C", "C", "C", "C", "C", "C", "C", "Ti", "Ti", "Ti", "Ti", "Ti", "Ti", "Ti", "Ti", "Ti", "Sn", "Sn", "Sn", "Sn", "Sn", "Sn", "Sn", "Sn", "Sn", "Pb", "Pb", "Pb", "Pb", "Pb", "Pb", "Pb", "Pb", "Pb", "Pb", "Pb", "Pb", "Pb", "Pb", "Pb", "Pb", "Pb", "Pb", "Pb", "Pb", "Pb", "Pb", "Pb", "Pb", "Pb", "Pb", "Pb", "Pb"], "positions_angstrom": [[-1.558, 6.408, 17.094], [-4.753, 0.94, 17.101], [-3.17, 3.649, 17.134], [1.6, 6.428, 17.115], [-1.561, 0.907, 17.14], [0.0, 3.681, 17.14], [-4.71, 6.343, 17.111], [-7.892, 0.91, 17.104], [-6.355, 3.657, 17.101], [-1.578, 8.218, 15.964], [-4.747, 2.751, 16.004], [-3.136, 5.465, 16.001], [1.584, 8.231, 16.01], [-1.574, 2.743, 16.046], [0.016, 5.492, 16.012], [-4.728, 8.192, 16.016], [-7.91, 2.739, 16.009], [-6.31, 5.479, 16.023], [0.013, 7.309, 14.89], [-3.148, 1.843, 14.905], [-1.566, 4.559, 14.903], [3.161, 7.303, 14.901], [-0.01, 1.83, 14.907], [1.576, 4.57, 14.899], [-3.156, 7.292, 14.888], [-6.32, 1.842, 14.886], [-4.73, 4.564, 14.894], [-1.572, 6.375, 12.552], [-4.729, 0.916, 12.55], [-3.15, 3.644, 12.554], [1.583, 6.378, 12.552], [-1.576, 0.912, 12.555], [0.002, 3.642, 12.555], [-4.733, 6.376, 12.551], [-7.893, 0.911, 12.551], [-6.312, 3.647, 12.55], [0.0, 7.289, 10.214], [-3.156, 1.822, 10.214], [-1.578, 4.556, 10.214], [3.156, 7.289, 10.214], [0.0, 1.822, 10.214], [1.578, 4.556, 10.214], [-3.156, 7.289, 10.214], [-6.312, 1.822, 10.214], [-4.734, 4.556, 10.214], [-6.312, 0.0, 9.098], [-4.734, 2.733, 9.098], [-3.156, 5.467, 9.098], [-3.156, 0.0, 9.098], [-1.578, 2.733, 9.098], [-0.0, 5.467, 9.098], [-0.0, 0.0, 9.098], [1.578, 2.733, 9.098], [3.156, 5.467, 9.098], [-1.578, 6.378, 7.999], [-4.734, 0.911, 7.999], [-3.156, 3.644, 7.999], [1.578, 6.378, 7.999], [-1.578, 0.911, 7.999], [0.0, 3.644, 7.999], [-4.734, 6.378, 7.999], [-7.89, 0.911, 7.999], [-6.312, 3.644, 7.999], [0.005, 7.286, 5.5], [-3.151, 1.819, 5.5], [-1.573, 4.552, 5.5], [3.161, 7.286, 5.5], [0.005, 1.819, 5.5], [1.583, 4.552, 5.5], [-3.151, 7.286, 5.5], [-6.307, 1.819, 5.5], [-4.729, 4.552, 5.5], [-2.025, 4.902, 19.584], [-3.222, 1.258, 19.625], [1.261, 5.139, 19.682], [-5.087, 3.951, 19.602], [-1.666, 8.2, 19.602], [-9.039, 2.035, 19.659], [-5.585, 7.258, 19.662], [-1.011, 5.454, 22.527], [-1.645, 2.055, 22.441], [2.426, 6.773, 22.544], [-4.381, 4.328, 22.628], [-5.072, 0.804, 22.455], [-7.723, 3.187, 22.542], [-3.677, 7.806, 22.571], [0.422, 7.014, 25.45], [-0.254, 3.5, 25.45], [-0.93, -0.014, 25.45], [-2.959, 5.843, 25.45], [-3.635, 2.328, 25.45], [-6.341, 4.671, 25.45], [-7.017, 1.157, 25.45], [-2.283, 3.89, 28.31], [-2.959, 0.376, 28.31], [1.099, 5.062, 28.31], [-5.664, 2.719, 28.31], [-1.606, 7.405, 28.31], [-9.046, 1.548, 28.31], [-4.988, 6.233, 28.31]]}, "structure_relaxed_by_DFT": {"cell_angstrom": [[4.734, 8.2, 0.0], [-9.468, 0.0, 0.0], [0.0, 0.0, 33.81]], "elements": ["Ti", "Ti", "Ti", "Ti", "Ti", "Ti", "Ti", "Ti", "Ti", "C", "C", "C", "C", "C", "C", "C", "C", "C", "Ti", "Ti", "Ti", "Ti", "Ti", "Ti", "Ti", "Ti", "Ti", "Sn", "Sn", "Sn", "Sn", "Sn", "Sn", "Sn", "Sn", "Sn", "Ti", "Ti", "Ti", "Ti", "Ti", "Ti", "Ti", "Ti", "Ti", "C", "C", "C", "C", "C", "C", "C", "C", "C", "Ti", "Ti", "Ti", "Ti", "Ti", "Ti", "Ti", "Ti", "Ti", "Sn", "Sn", "Sn", "Sn", "Sn", "Sn", "Sn", "Sn", "Sn", "Pb", "Pb", "Pb", "Pb", "Pb", "Pb", "Pb", "Pb", "Pb", "Pb", "Pb", "Pb", "Pb", "Pb", "Pb", "Pb", "Pb", "Pb", "Pb", "Pb", "Pb", "Pb", "Pb", "Pb", "Pb", "Pb", "Pb", "Pb"], "positions_angstrom": [[-1.565, 6.384, 17.026], [-4.751, 0.912, 17.034], [-3.163, 3.624, 17.068], [1.587, 6.391, 17.064], [-1.564, 0.89, 17.078], [-0.003, 3.644, 17.078], [-4.713, 6.338, 17.048], [-7.884, 0.89, 17.037], [-6.341, 3.633, 17.042], [-1.577, 8.196, 15.917], [-4.742, 2.727, 15.96], [-3.138, 5.444, 15.965], [1.581, 8.207, 15.975], [-1.575, 2.72, 15.988], [0.008, 5.464, 15.974], [-4.729, 8.18, 15.973], [-7.91, 2.717, 15.97], [-6.314, 5.459, 15.98], [0.011, 7.284, 14.844], [-3.149, 1.818, 14.854], [-1.569, 4.538, 14.852], [3.157, 7.282, 14.855], [-0.008, 1.812, 14.854], [1.573, 4.549, 14.852], [-3.156, 7.274, 14.84], [-6.32, 1.819, 14.838], [-4.731, 4.544, 14.848], [-1.575, 6.371, 12.527], [-4.732, 0.91, 12.527], [-3.153, 3.642, 12.529], [1.58, 6.372, 12.527], [-1.58, 0.906, 12.529], [0.002, 3.637, 12.528], [-4.736, 6.374, 12.527], [-7.894, 0.907, 12.526], [-6.312, 3.643, 12.526], [0.0, 7.289, 10.214], [-3.156, 1.822, 10.214], [-1.578, 4.556, 10.214], [3.156, 7.289, 10.214], [0.0, 1.822, 10.214], [1.578, 4.556, 10.214], [-3.156, 7.289, 10.214], [-6.312, 1.822, 10.214], [-4.734, 4.556, 10.214], [-6.312, 0.0, 9.098], [-4.734, 2.733, 9.098], [-3.156, 5.467, 9.098], [-3.156, 0.0, 9.098], [-1.578, 2.733, 9.098], [-0.0, 5.467, 9.098], [-0.0, 0.0, 9.098], [1.578, 2.733, 9.098], [3.156, 5.467, 9.098], [-1.578, 6.378, 7.999], [-4.734, 0.911, 7.999], [-3.156, 3.644, 7.999], [1.578, 6.378, 7.999], [-1.578, 0.911, 7.999], [0.0, 3.644, 7.999], [-4.734, 6.378, 7.999], [-7.89, 0.911, 7.999], [-6.312, 3.644, 7.999], [0.005, 7.286, 5.5], [-3.151, 1.819, 5.5], [-1.573, 4.552, 5.5], [3.161, 7.286, 5.5], [0.005, 1.819, 5.5], [1.583, 4.552, 5.5], [-3.151, 7.286, 5.5], [-6.307, 1.819, 5.5], [-4.729, 4.552, 5.5], [-1.864, 4.772, 19.486], [-3.211, 1.364, 19.537], [1.358, 4.889, 19.554], [-4.982, 4.029, 19.487], [-1.626, 8.142, 19.444], [-9.132, 1.881, 19.555], [-5.808, 7.204, 19.526], [-1.002, 5.527, 22.428], [-1.68, 2.086, 22.37], [2.44, 6.793, 22.441], [-4.359, 4.375, 22.52], [-5.099, 0.796, 22.306], [-7.727, 3.228, 22.406], [-3.655, 7.844, 22.5], [0.405, 7.045, 25.242], [-0.272, 3.531, 25.242], [-0.948, 0.017, 25.242], [-2.977, 5.874, 25.242], [-3.653, 2.36, 25.242], [-6.358, 4.702, 25.242], [-7.035, 1.188, 25.242], [-2.301, 3.922, 28.103], [-2.977, 0.407, 28.103], [1.081, 5.093, 28.103], [-5.682, 2.75, 28.103], [-1.624, 7.436, 28.103], [-9.064, 1.579, 28.103], [-5.006, 6.264, 28.103]]}, "work_of_adhesion_is_capped": "The calculated work to part is larger than the metal's own work of cohesion, so the work of adhesion is the latter. The work to part is the interface's, and a margin of under about 0.1 J/m² doesn't settle which would break first.", "notes_on_the_results": {"warnings": ["The first layer's atoms have moved sideways against one another by 0.6 Å in rms, so that layer has turned or rearranged under the rest of the film, and the results are for that structure. In PET-MAD this placing takes 2.37 J/m² to part, against a median of 2.37 for all 16."]}, "run_times": ["search of a film's placings with PET-MAD (100 atoms): 38 s on 16 vCPUs (Intel Xeon).", "r²SCAN+rVV10 relaxation of a slab, 5 runs (28 to 100 atoms): 34 to 246 s each on 16 vCPUs (AMD EPYC, Intel Xeon)."]}